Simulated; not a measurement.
{"formula": "BaAg3Si", "space_group": "I4mm", "property": "relaxed structure and formation energy", "method": {"name": "r²SCAN", "program": "dft", "known_error": "On alloys and other crystals with few anions or none in our tests, it missed measured formation enthalpies by 0.05 eV per atom and volumes by 1.5% on average. Its competing phases and elements may have used any of our builds. Put on one zero, their energies agreed within 0.13 meV per atom in nine of ten, but about one magnetic run in fifty ended in another state."}, "notes": ["A learned potential took the relaxation's first steps, and DFT finished it. No distortion of lower symmetry was looked for, except any that an order of spins or orbitals brings, so the crystal may be unstable against one.", "The hull is built from a list of measured and predicted phases of these elements, in the same method. Most of those were relaxed by a learned potential and then loosely by DFT, which in a few left the potential's cell as it was.", "In our tests the cohesive energies of 22 transition metals missed by 0.4 eV per atom on average, and a compound carries its elements' errors in proportion.", "The states at the Fermi level are averaged over about 0.1 eV.", "A label such as Ag1 counts that element's sites, in the structure's order.", "The formation energy is relative to bcc Ba, fcc Ag and diamond Si."], "values": {"formation_energy_eV_per_atom": -0.219, "energy_above_hull_meV_per_atom": 55, "cohesive_energy_eV_per_atom": 3.28, "band_gap_eV": 0.0, "states_at_fermi_level_per_eV_per_atom": 0.34, "unenhanced_sommerfeld_coefficient_mJ_per_K2_per_mol_of_atoms": 0.81, "density_g_per_cm3": 7.0, "volume_Å3_per_atom": 23.19, "magnetic_order": "none", "dimensions_of_bonding": 3, "is_polar": true, "nearest_neighbours_Å": {"Ag–Si": 2.56, "Ba–Ag": 3.4}, "neighbours": {"Ba": "12 Ag (4 at 3.40, 4 at 3.54 and 4 at 3.58 Å) and 5 Si (1 at 3.59 and 4 at 3.69 Å)", "Ag1": "1 Si at 2.58 Å, 4 Ag at 2.87 Å and 4 Ba at 3.54 Å", "Ag2": "2 Si at 2.56 Å (138° apart), 2 Ag at 2.87 Å and 4 Ba (2 at 3.40 and 2 at 3.58 Å) [4 more Ag at 3.37 Å]", "Si": "5 Ag (4 at 2.56 and 1 at 2.58 Å) and 5 Ba (1 at 3.59 and 4 at 3.69 Å)"}, "lowest_mixture_of_other_formulas": [{"formula": "Ba2AgSi3", "space_group": "Fddd", "share_of_atoms": 0.4, "formation_energy_eV_per_atom": -0.518, "structure_is_from": "the Materials Project"}, {"formula": "BaAg13", "space_group": "Fm-3c", "share_of_atoms": 0.35, "formation_energy_eV_per_atom": -0.075, "structure_is_by_analogy": true}, {"formula": "BaAg5", "space_group": "P6/mmm", "share_of_atoms": 0.25, "formation_energy_eV_per_atom": -0.164, "structure_is_from": "the Materials Project"}], "energy_above_that_mixture_meV_per_atom": 55}, "structure": {"cell": {"a": 4.769, "c": 10.194}, "sites": [["Ba", "2a", 0, 0, 0], ["Ag", "2a", 0, 0, 0.3948], ["Ag", "4b", 0, 0.5, 0.2376], ["Si", "2a", 0, 0, 0.6475]], "relaxed_in": "r²SCAN", "before_relaxation": {"source": "a calculated one from the Alexandria database", "space_group": "I4mm", "cell": {"a": 4.802, "c": 10.337}, "sites": [["Ba", "2a", 0, 0, 0], ["Ag", "2a", 0, 0, 0.3982], ["Ag", "4b", 0, 0.5, 0.2379], ["Si", "2a", 0, 0, 0.6477]]}}, "notes_on_the_results": {"notes": ["Another structure of this formula, one from OQMD in space group P4/nmm, lies 15 meV per atom below the crystal. That structure has a formation energy of −0.235 eV per atom and 23.2 Å³ per atom, and is listed with 10 atoms in its primitive cell. On its own mesh of k-points, that structure's gap is zero in r²SCAN.", "No lower state came from starting with parallel spins."]}, "run_times": {"relaxation_and_ground_state": ["The learned potential PET-MAD, first guess at the structure, which DFT may not use (5 atoms): 9 s on 4 vCPUs (AMD EPYC).", "r²SCAN single point, 5 runs (5 atoms): from 6 s (75 k-points, spin-polarised) to 14 s (288 k-points, spin-polarised, light settings) on 4 vCPUs (AMD EPYC), summing to 53 s.", "r²SCAN relaxation (5 atoms, 400 k-points, 7 steps): 12 s on 4 vCPUs (AMD EPYC).", "r²SCAN single point with band energies (5 atoms, 400 k-points, bands at 199 k-points): 33 s on 4 vCPUs (AMD EPYC).", "Together these used 7.1 vCPU-minutes."]}}